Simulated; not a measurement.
{"material": "La(001) on C(001) (diamond structure)", "family": "metal films on ceramics with which they would react", "design": {"metal": "La(001)", "substrate": "diamond(001)"}, "interface": "La(001) on C(001) (diamond structure)", "metal_structure": "fcc", "model": "A clean film on a clean face, at 0 K. It is strained to a common cell with at least six of its atoms to a layer, and never to a smaller one or a multiple of that, even where the two lattices match, so it usually meets the face at many different sites. The work of adhesion is the work to part them, or twice the metal's surface energy if that is less. The contact angle follows from it by the Young–Dupré equation.", "method": "r²SCAN+rVV10 with PAW at 450 eV, in the DFT code. The learned potential PET-MAD searched for the face's reconstruction and the film's placing, and DFT relaxed the lowest that it found, with the ceramic's lower half held and the film's outer layers rigid. There is no dipole correction. Each material's crystal and surface energy, and an insulator's band edges, were calculated once beforehand, and aren't among this design's timed runs.", "check_against_measurements": {"summary": "This method failed its check. On 45 pairs that would react, changes in the work of adhesion were 1.3 J/m² from those of liquid drops, mostly read at second hand, where 0.45 was allowed and predicting none gives 0.94. Under half of the large changes had the right sign. The drops' works were divided by 0.78, for temperature. A real drop lies on the products of its reaction, while this film lies on the unreacted crystal. The angle was not scored, and the height and any barrier are unchecked.", "properties": {}}, "caution": "Some of these results are doubtful; see the notes after them.", "work_of_adhesion_J_per_m2": 1.68, "work_to_part_J_per_m2": 3.41, "work_to_part_before_sides_relax_J_per_m2": 5.26, "work_to_part_by_PET_MAD_J_per_m2": 2.56, "given_back_as_sides_relax_J_per_m2": {"film": 0.43, "ceramic": 1.42}, "contact_angle_degrees": 0, "metal_surface_energy_J_per_m2": 0.84, "ceramic_surface_energy_mean_of_both_faces_J_per_m2": 5.57, "first_layer_above_highest_ceramic_atom_angstrom": 1.8, "first_layer_to_nearest_ceramic_atom": {"La–C": {"least_angstrom": 2.26, "mean_angstrom": 2.37, "film_atoms": 8, "film_atoms_near_the_least": 8, "near_means_within_angstrom": 0.35}}, "in_the_top_angstrom_of_a_cell_of_the_bare_face": "4 C", "area_angstrom2": 113.9, "film_principal_strains": [0.0204, 0.0204], "angle_as_laid_between_film_shortest_in_plane_bond_and_face_shortest_repeat_degrees": 0.0, "k_mesh": [4, 2, 1], "electron_barrier_with_HSE06_edges_eV": 4.22, "ceramic_HSE06_gap_on_its_mesh_eV": 5.34, "barrier_range_over_the_middle_atoms_eV": 0.48, "barrier_definition": "The bulk's HSE06 conduction edge, lined up on the electrostatic potential at the slab's middle atoms, less the slab's r²SCAN+rVV10 Fermi level. The range is the span of those atoms' line-ups. That span is between single sites of a thin, relaxed slab, and isn't the mean's error. In 173 test designs the innermost atoms alone moved the mean by at most about 0.25 eV.", "bulk_HSE06_and_r2SCAN_edges_seconds_on_16_CPUs": 7, "structure_relaxed_by_PET_MAD": {"cell_angstrom": [[0.0, 7.548, 0.0], [-15.096, 0.0, 0.0], [0.0, 0.0, 28.979]], "elements": ["C", "C", "C", "C", "C", "C", "C", "C", "C", "C", "C", "C", "C", "C", "C", "C", "C", "C", "C", "C", "C", "C", "C", "C", "C", "C", "C", "C", "C", "C", "C", "C", "C", "C", "C", "C", "C", "C", "C", "C", "C", "C", "C", "C", "C", "C", "C", "C", "C", "C", "C", "C", "C", "C", "C", "C", "C", "C", "C", "C", "C", "C", "C", "C", "C", "C", "C", "C", "C", "C", "C", "C", "C", "C", "C", "C", "C", "C", "C", "C", "C", "C", "C", "C", "C", "C", "C", "C", "C", "C", "C", "C", "C", "C", "C", "C", "C", "C", "C", "C", "C", "C", "C", "C", "C", "C", "C", "C", "C", "C", "C", "C", "C", "C", "C", "C", "C", "C", "C", "C", "C", "C", "C", "C", "C", "C", "C", "C", "C", "C", "C", "C", "C", "C", "C", "C", "C", "C", "C", "C", "C", "C", "C", "C", "C", "C", "C", "C", "C", "C", "C", "C", "C", "C", "C", "C", "C", "C", "C", "C", "C", "C", "C", "C", "C", "C", "C", "C", "C", "C", "C", "C", "C", "C", "C", "C", "C", "C", "C", "C", "La", "La", "La", "La", "La", "La", "La", "La", "La", "La", "La", "La", "La", "La", "La", "La", "La", "La", "La", "La", "La", "La", "La", "La", "La", "La", "La", "La", "La", "La", "La", "La"], "positions_angstrom": [[-9.376, 1.26, 5.5], [-9.376, 3.776, 5.5], [-9.376, 6.292, 5.5], [-4.344, 1.26, 5.5], [-4.344, 3.776, 5.5], [-4.344, 6.292, 5.5], [-14.408, 1.26, 5.5], [-14.408, 3.776, 5.5], [-14.408, 6.292, 5.5], [-5.72, 1.26, 5.5], [-5.72, 3.776, 5.5], [-5.72, 6.292, 5.5], [-0.688, 1.26, 5.5], [-0.688, 3.776, 5.5], [-0.688, 6.292, 5.5], [-10.751, 1.26, 5.5], [-10.751, 3.776, 5.5], [-10.751, 6.292, 5.5], [-8.898, 0.002, 6.179], [-8.898, 2.517, 6.179], [-8.898, 5.033, 6.179], [-3.866, 0.002, 6.179], [-3.866, 2.517, 6.179], [-3.866, 5.033, 6.179], [-13.93, 0.002, 6.179], [-13.93, 2.517, 6.179], [-13.93, 5.033, 6.179], [-6.198, 0.002, 6.179], [-6.198, 2.518, 6.179], [-6.198, 5.034, 6.179], [-1.166, 0.002, 6.179], [-1.166, 2.518, 6.179], [-1.166, 5.034, 6.179], [-11.23, 0.002, 6.179], [-11.23, 2.518, 6.179], [-11.23, 5.034, 6.179], [-10.064, 0.001, 7.237], [-10.064, 2.517, 7.237], [-10.064, 5.033, 7.237], [-5.032, 0.001, 7.237], [-5.032, 2.517, 7.237], [-5.032, 5.033, 7.237], [-0.0, 0.001, 7.237], [-0.0, 2.517, 7.237], [-0.0, 5.033, 7.237], [-7.548, 0.001, 6.983], [-7.548, 2.517, 6.983], [-7.548, 5.033, 6.983], [-2.516, 0.001, 6.983], [-2.516, 2.517, 6.983], [-2.516, 5.033, 6.983], [-12.58, 0.001, 6.983], [-12.58, 2.517, 6.983], [-12.58, 5.033, 6.983], [-7.548, 1.259, 7.928], [-7.548, 3.775, 7.928], [-7.548, 6.291, 7.928], [-2.516, 1.259, 7.928], [-2.516, 3.775, 7.928], [-2.516, 6.291, 7.928], [-12.58, 1.259, 7.928], [-12.58, 3.775, 7.928], [-12.58, 6.291, 7.928], [-10.064, 1.259, 8.072], [-10.064, 3.775, 8.072], [-10.064, 6.291, 8.072], [-5.032, 1.259, 8.072], [-5.032, 3.775, 8.072], [-5.032, 6.291, 8.072], [-0.0, 1.259, 8.072], [-0.0, 3.775, 8.072], [-0.0, 6.291, 8.072], [-8.806, 1.258, 8.896], [-8.806, 3.774, 8.896], [-8.806, 6.29, 8.896], [-3.774, 1.258, 8.896], [-3.774, 3.774, 8.896], [-3.774, 6.29, 8.896], [-13.838, 1.258, 8.896], [-13.838, 3.774, 8.896], [-13.838, 6.29, 8.896], [-6.29, 1.258, 8.896], [-6.29, 3.774, 8.896], [-6.29, 6.29, 8.896], [-1.258, 1.258, 8.896], [-1.258, 3.774, 8.896], [-1.258, 6.29, 8.896], [-11.322, 1.258, 8.896], [-11.322, 3.774, 8.896], [-11.322, 6.29, 8.896], [-8.782, -0.003, 9.782], [-8.783, 2.519, 9.781], [-8.783, 5.032, 9.781], [-3.753, -0.003, 9.789], [-3.752, 2.52, 9.788], [-3.752, 5.031, 9.789], [-13.816, -0.002, 9.784], [-13.817, 2.518, 9.786], [-13.817, 5.032, 9.784], [-6.314, -0.002, 9.786], [-6.314, 2.52, 9.785], [-6.313, 5.031, 9.784], [-1.279, -0.002, 9.788], [-1.279, 2.519, 9.79], [-1.28, 5.032, 9.789], [-11.346, -0.003, 9.78], [-11.346, 2.519, 9.78], [-11.347, 5.032, 9.78], [-10.063, -0.005, 10.608], [-10.064, 2.521, 10.607], [-10.065, 5.033, 10.609], [-5.038, -0.003, 10.625], [-5.036, 2.522, 10.623], [-5.035, 5.03, 10.625], [0.004, -0.003, 10.625], [0.003, 2.518, 10.63], [0.001, 5.033, 10.628], [-7.548, -0.001, 10.737], [-7.549, 2.516, 10.734], [-7.549, 5.032, 10.731], [-2.515, -0.003, 10.738], [-2.514, 2.519, 10.74], [-2.514, 5.031, 10.742], [-12.582, -0.001, 10.728], [-12.583, 2.518, 10.729], [-12.584, 5.032, 10.727], [-7.55, 1.259, 11.669], [-7.55, 3.776, 11.656], [-7.551, 6.287, 11.663], [-2.514, 1.258, 11.656], [-2.514, 3.782, 11.68], [-2.513, 6.282, 11.674], [-12.581, 1.259, 11.652], [-12.583, 3.78, 11.653], [-12.583, 6.286, 11.654], [-10.065, 6.278, 11.457], [-10.063, 1.259, 11.429], [-10.067, 3.788, 11.454], [-5.041, 6.276, 11.474], [-5.041, 1.265, 11.456], [-5.036, 3.783, 11.478], [0.006, 6.285, 11.476], [0.008, 1.253, 11.467], [0.007, 3.784, 11.48], [-8.923, 1.258, 12.449], [-8.918, 3.786, 12.463], [-8.916, 6.28, 12.47], [-3.869, 1.264, 12.448], [-3.867, 3.781, 12.5], [-3.876, 6.281, 12.482], [-13.929, 1.255, 12.493], [-13.923, 3.773, 12.488], [-13.924, 6.293, 12.486], [-6.187, 1.262, 12.488], [-6.2, 3.775, 12.483], [-6.2, 6.283, 12.496], [-1.162, 1.252, 12.469], [-1.16, 3.778, 12.503], [-1.158, 6.287, 12.495], [-11.226, 1.259, 12.421], [-11.23, 3.787, 12.456], [-11.229, 6.279, 12.457], [-9.308, 0.01, 13.248], [-9.318, 2.508, 13.233], [-9.255, 5.033, 13.313], [-4.244, 0.017, 13.21], [-4.216, 2.498, 13.257], [-4.234, 5.038, 13.326], [-14.258, -0.003, 13.294], [-14.284, 2.513, 13.293], [-14.269, 5.036, 13.32], [-5.813, 0.003, 13.291], [-5.829, 2.514, 13.292], [-5.868, 5.024, 13.334], [-0.825, 0.006, 13.27], [-0.804, 2.492, 13.252], [-0.785, 5.044, 13.323], [-10.857, 0.016, 13.204], [-10.86, 2.5, 13.213], [-10.888, 5.032, 13.306], [-15.404, 6.859, 15.542], [-12.024, 6.82, 15.138], [-7.7, 6.772, 14.978], [-18.949, 6.919, 15.401], [-15.716, 10.973, 15.395], [-12.171, 10.86, 15.077], [-7.792, 10.806, 14.957], [-19.556, 10.98, 15.457], [-17.399, 8.997, 18.444], [-13.444, 8.924, 18.307], [-9.829, 8.843, 18.07], [-6.136, 8.686, 18.254], [-17.731, 5.53, 18.15], [-13.47, 5.24, 17.975], [-9.814, 5.08, 17.994], [-6.3, 5.004, 18.078], [-15.546, 7.011, 20.864], [-11.772, 7.011, 20.864], [-7.998, 7.011, 20.864], [-19.32, 7.011, 20.864], [-15.546, 10.784, 20.864], [-11.772, 10.784, 20.864], [-7.998, 10.784, 20.864], [-19.32, 10.784, 20.864], [-17.433, 8.898, 23.479], [-13.659, 8.898, 23.479], [-9.885, 8.898, 23.479], [-6.111, 8.898, 23.479], [-17.433, 5.124, 23.479], [-13.659, 5.124, 23.479], [-9.885, 5.124, 23.479], [-6.111, 5.124, 23.479]]}, "structure_relaxed_by_DFT": {"cell_angstrom": [[0.0, 7.548, 0.0], [-15.096, 0.0, 0.0], [0.0, 0.0, 28.979]], "elements": ["C", "C", "C", "C", "C", "C", "C", "C", "C", "C", "C", "C", "C", "C", "C", "C", "C", "C", "C", "C", "C", "C", "C", "C", "C", "C", "C", "C", "C", "C", "C", "C", "C", "C", "C", "C", "C", "C", "C", "C", "C", "C", "C", "C", "C", "C", "C", "C", "C", "C", "C", "C", "C", "C", "C", "C", "C", "C", "C", "C", "C", "C", "C", "C", "C", "C", "C", "C", "C", "C", "C", "C", "C", "C", "C", "C", "C", "C", "C", "C", "C", "C", "C", "C", "C", "C", "C", "C", "C", "C", "C", "C", "C", "C", "C", "C", "C", "C", "C", "C", "C", "C", "C", "C", "C", "C", "C", "C", "C", "C", "C", "C", "C", "C", "C", "C", "C", "C", "C", "C", "C", "C", "C", "C", "C", "C", "C", "C", "C", "C", "C", "C", "C", "C", "C", "C", "C", "C", "C", "C", "C", "C", "C", "C", "C", "C", "C", "C", "C", "C", "C", "C", "C", "C", "C", "C", "C", "C", "C", "C", "C", "C", "C", "C", "C", "C", "C", "C", "C", "C", "C", "C", "C", "C", "C", "C", "C", "C", "C", "C", "La", "La", "La", "La", "La", "La", "La", "La", "La", "La", "La", "La", "La", "La", "La", "La", "La", "La", "La", "La", "La", "La", "La", "La", "La", "La", "La", "La", "La", "La", "La", "La"], "positions_angstrom": [[-9.376, 1.26, 5.5], [-9.376, 3.776, 5.5], [-9.376, 6.292, 5.5], [-4.344, 1.26, 5.5], [-4.344, 3.776, 5.5], [-4.344, 6.292, 5.5], [-14.408, 1.26, 5.5], [-14.408, 3.776, 5.5], [-14.408, 6.292, 5.5], [-5.72, 1.26, 5.5], [-5.72, 3.776, 5.5], [-5.72, 6.292, 5.5], [-0.688, 1.26, 5.5], [-0.688, 3.776, 5.5], [-0.688, 6.292, 5.5], [-10.751, 1.26, 5.5], [-10.751, 3.776, 5.5], [-10.751, 6.292, 5.5], [-8.898, 0.002, 6.179], [-8.898, 2.517, 6.179], [-8.898, 5.033, 6.179], [-3.866, 0.002, 6.179], [-3.866, 2.517, 6.179], [-3.866, 5.033, 6.179], [-13.93, 0.002, 6.179], [-13.93, 2.517, 6.179], [-13.93, 5.033, 6.179], [-6.198, 0.002, 6.179], [-6.198, 2.518, 6.179], [-6.198, 5.034, 6.179], [-1.166, 0.002, 6.179], [-1.166, 2.518, 6.179], [-1.166, 5.034, 6.179], [-11.23, 0.002, 6.179], [-11.23, 2.518, 6.179], [-11.23, 5.034, 6.179], [-10.064, 0.001, 7.237], [-10.064, 2.517, 7.237], [-10.064, 5.033, 7.237], [-5.032, 0.001, 7.237], [-5.032, 2.517, 7.237], [-5.032, 5.033, 7.237], [-0.0, 0.001, 7.237], [-0.0, 2.517, 7.237], [-0.0, 5.033, 7.237], [-7.548, 0.001, 6.983], [-7.548, 2.517, 6.983], [-7.548, 5.033, 6.983], [-2.516, 0.001, 6.983], [-2.516, 2.517, 6.983], [-2.516, 5.033, 6.983], [-12.58, 0.001, 6.983], [-12.58, 2.517, 6.983], [-12.58, 5.033, 6.983], [-7.548, 1.259, 7.928], [-7.548, 3.775, 7.928], [-7.548, 6.291, 7.928], [-2.516, 1.259, 7.928], [-2.516, 3.775, 7.928], [-2.516, 6.291, 7.928], [-12.58, 1.259, 7.928], [-12.58, 3.775, 7.928], [-12.58, 6.291, 7.928], [-10.064, 1.259, 8.072], [-10.064, 3.775, 8.072], [-10.064, 6.291, 8.072], [-5.032, 1.259, 8.072], [-5.032, 3.775, 8.072], [-5.032, 6.291, 8.072], [-0.0, 1.259, 8.072], [-0.0, 3.775, 8.072], [-0.0, 6.291, 8.072], [-8.806, 1.258, 8.896], [-8.806, 3.774, 8.896], [-8.806, 6.29, 8.896], [-3.774, 1.258, 8.896], [-3.774, 3.774, 8.896], [-3.774, 6.29, 8.896], [-13.838, 1.258, 8.896], [-13.838, 3.774, 8.896], [-13.838, 6.29, 8.896], [-6.29, 1.258, 8.896], [-6.29, 3.774, 8.896], [-6.29, 6.29, 8.896], [-1.258, 1.258, 8.896], [-1.258, 3.774, 8.896], [-1.258, 6.29, 8.896], [-11.322, 1.258, 8.896], [-11.322, 3.774, 8.896], [-11.322, 6.29, 8.896], [-8.781, -0.001, 9.783], [-8.782, 2.517, 9.782], [-8.781, 5.032, 9.78], [-3.753, -0.002, 9.786], [-3.751, 2.519, 9.786], [-3.751, 5.032, 9.786], [-13.815, -0.003, 9.785], [-13.815, 2.516, 9.786], [-13.816, 5.033, 9.784], [-6.313, 0.0, 9.786], [-6.312, 2.519, 9.785], [-6.312, 5.031, 9.784], [-1.281, -0.002, 9.786], [-1.279, 2.518, 9.787], [-1.281, 5.032, 9.786], [-11.345, -0.001, 9.782], [-11.347, 2.517, 9.783], [-11.346, 5.032, 9.781], [-10.062, -0.003, 10.612], [-10.065, 2.519, 10.612], [-10.064, 5.032, 10.611], [-5.036, 0.001, 10.624], [-5.033, 2.522, 10.624], [-5.032, 5.03, 10.624], [0.002, -0.005, 10.624], [0.004, 2.516, 10.626], [0.0, 5.034, 10.626], [-7.545, 0.002, 10.736], [-7.545, 2.516, 10.732], [-7.545, 5.032, 10.728], [-2.517, -0.003, 10.733], [-2.515, 2.52, 10.734], [-2.516, 5.032, 10.735], [-12.582, 0.001, 10.733], [-12.582, 2.515, 10.737], [-12.582, 5.032, 10.729], [-7.544, 1.26, 11.668], [-7.548, 3.775, 11.65], [-7.545, 6.288, 11.657], [-2.516, 1.259, 11.648], [-2.515, 3.784, 11.669], [-2.517, 6.281, 11.666], [-12.583, 1.256, 11.668], [-12.582, 3.776, 11.658], [-12.579, 6.289, 11.651], [-10.058, 6.28, 11.46], [-10.063, 1.258, 11.444], [-10.068, 3.784, 11.46], [-5.04, 6.28, 11.47], [-5.039, 1.271, 11.467], [-5.032, 3.779, 11.485], [0.001, 6.286, 11.483], [0.007, 1.247, 11.469], [0.008, 3.783, 11.475], [-8.898, 1.258, 12.452], [-8.908, 3.785, 12.447], [-8.898, 6.28, 12.459], [-3.856, 1.27, 12.452], [-3.855, 3.782, 12.497], [-3.866, 6.286, 12.466], [-13.932, 1.253, 12.502], [-13.929, 3.78, 12.483], [-13.925, 6.291, 12.476], [-6.195, 1.264, 12.5], [-6.203, 3.774, 12.474], [-6.198, 6.284, 12.48], [-1.176, 1.246, 12.454], [-1.166, 3.778, 12.473], [-1.175, 6.284, 12.493], [-11.228, 1.258, 12.453], [-11.227, 3.783, 12.459], [-11.218, 6.279, 12.447], [-9.268, 0.011, 13.254], [-9.308, 2.504, 13.224], [-9.238, 5.03, 13.317], [-4.231, 0.02, 13.187], [-4.182, 2.503, 13.286], [-4.232, 5.052, 13.327], [-14.271, -0.002, 13.313], [-14.314, 2.514, 13.31], [-14.246, 5.041, 13.326], [-5.81, 0.003, 13.306], [-5.854, 2.52, 13.314], [-5.884, 5.025, 13.322], [-0.856, 0.012, 13.28], [-0.803, 2.49, 13.199], [-0.795, 5.025, 13.328], [-10.816, 0.012, 13.223], [-10.856, 2.505, 13.254], [-10.886, 5.034, 13.318], [-15.422, 6.522, 15.397], [-12.251, 6.796, 14.884], [-7.634, 6.743, 14.897], [-18.85, 7.071, 15.34], [-16.304, 10.739, 15.316], [-12.483, 10.884, 14.894], [-7.884, 10.822, 14.888], [-19.798, 11.18, 15.374], [-17.596, 8.907, 18.448], [-13.808, 8.866, 18.307], [-10.06, 8.875, 18.232], [-6.295, 8.885, 18.319], [-17.608, 5.127, 18.333], [-13.744, 5.083, 18.367], [-10.03, 5.099, 18.253], [-6.347, 5.157, 18.358], [-15.706, 6.992, 20.715], [-11.932, 6.992, 20.715], [-8.158, 6.992, 20.715], [-19.48, 6.992, 20.715], [-15.706, 10.766, 20.715], [-11.932, 10.766, 20.715], [-8.158, 10.766, 20.715], [-19.48, 10.766, 20.715], [-17.593, 8.879, 23.331], [-13.819, 8.879, 23.331], [-10.045, 8.879, 23.331], [-6.271, 8.879, 23.331], [-17.593, 5.105, 23.331], [-13.819, 5.105, 23.331], [-10.045, 5.105, 23.331], [-6.271, 5.105, 23.331]]}, "work_of_adhesion_is_capped": "The calculated work to part is larger than the metal's own work of cohesion, so the work of adhesion is the latter. The work to part is the interface's, and a margin of under about 0.1 J/m² doesn't settle which would break first.", "notes_on_the_results": {"warnings": ["The first layer's atoms have moved sideways against one another by 0.5 Å in rms, so that layer has turned or rearranged under the rest of the film, and the results are for that structure. In PET-MAD this placing takes 2.56 J/m² to part, against a median of 2.56 for all 16.", "By PET-MAD's energies of known phases, these two would react, by 0.35 eV an atom. This is their contact before any new phase has grown."]}, "run_times": ["search of a film's placings with PET-MAD (212 atoms): 121 s on 16 vCPUs (AMD EPYC).", "r²SCAN+rVV10 relaxation of a slab, 5 runs (32 to 212 atoms): 117 to 2,491 s each on 16 vCPUs (Intel Xeon).", "r²SCAN+rVV10 levels of a slab (212 atoms): 191 s on 16 vCPUs (Intel Xeon)."]}